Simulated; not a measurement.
{"formula": "BaCa2Ga", "space_group": "Cmcm", "property": "plasma frequency and Fermi velocity", "method": {"name": "r²SCAN", "program": "The DFT code and BoltzTraP2 26.3.1", "known_error": "In our tests on 28 metals, its plasma frequencies missed the measured ones by 13% in the median and were mostly too high, most of all in the magnets Fe and FeSn, at 1.7 and 2.6 times the measured."}, "notes": ["BoltzTraP2 interpolated the bands from 310 irreducible k-points. The sums over the Fermi surface are at 300 K, without spin–orbit coupling. The plasma frequency is Drude's, unscreened. All electrons are taken to have one mean free path λ, which isn't calculated. Correlations that make electrons heavier are left out.", "These are the figures of the magnetic order that is given, and can change much with that order."], "caution": "Some of these results are doubtful; see the notes after them.", "values": {"plasma_frequency_eV": 0.85, "rms_fermi_velocity_1e5_m_per_s": 2.75, "resistivity_times_mean_free_path_1e-16_ohm_m2": 220, "lowest_plasma_frequency_eV": 0.81, "highest_plasma_frequency_eV": 0.87, "resistivity_times_mean_free_path_along_best_axis_1e-16_ohm_m2": 198, "resistivity_times_mean_free_path_along_worst_axis_1e-16_ohm_m2": 243, "spin_polarisation_of_current_percent": -23}, "structure": {"cell": {"a": 5.309, "b": 13.284, "c": 8.57}, "sites": [["Ba", "4c", 0, 0.0543, 0.25], ["Ca", "8f", 0, 0.3353, 0.0475], ["Ga", "4c", 0, 0.7946, 0.25]], "relaxed_in": "r²SCAN", "starting_structure": "a calculated one from the Alexandria database"}, "ground_state": {"method": "r²SCAN", "program": "dft", "energy_above_hull_meV_per_atom": 12, "magnetic_order": "ferromagnetic", "kind_of_order_is_decided_in_this_method": false}, "notes_on_the_results": {"notes": ["The plasma frequency is 0.87 eV along c, 0.87 along b and 0.81 along a, with a root mean square of 0.85.", "The resistivity times λ is 198 × 10⁻¹⁶ Ω m² along c, 222 along a and 243 along b, with a harmonic mean of 220.", "The mean plasma frequency is 0.53 eV for the majority spin and 0.67 eV for the minority spin, which add in squares. In these sums the two spins have 0.11 and 0.03 states per eV and atom, with root-mean-square velocities of 1.93 and 4.57 × 10⁵ m/s. With one relaxation time, the current's spin polarisation is 23%, in favour of the minority spin.", "In this method it has few carriers, whose number rests on a slight overlap of the bands, so these figures are only rough.", "The remaining notes are on the crystal's structure and ground state.", "The magnetic order is undecided, since a rougher run with opposed spins, which are slight within the atomic spheres, ended near or below parallel spins and wasn't followed up. DFT often gives a metal weak moments that the real one lacks, so this one's may not be real."]}, "run_times": {"this_property": ["r²SCAN single point with band energies, 5 runs (8 atoms, 288 k-points, spin-polarised): from 23 s (bands at 56 k-points) to 39 s (bands at 320 k-points) on 16 vCPUs (AMD EPYC), summing to 2.5 min.", "BoltzTraP2, band interpolation and Boltzmann transport, 3 runs (8 atoms, 11 bands): from 5 s (56 irreducible k-points) to 5 s (310 irreducible k-points) on 4 vCPUs (AMD EPYC), summing to 15 s.", "Together these used 42 vCPU-minutes."]}}